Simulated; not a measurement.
{"formula": "BaLa2O4", "space_group": "Fd-3m", "property": "point defect", "of": {"defect": "La on Ba's site"}, "method": {"name": "r²SCAN supercell at one k-point, searched from several starting structures in PBEsol, relaxed in VASP, given its energies by single points in our DFT code, corrected for its size, and set against HSE06's band edges", "program": "VASP 6.6.1 for the supercells' structures, with our DFT code for their energies, our DFT code for the band edges and the permittivity, and pydefect 0.10.1 for the correction", "known_error": "This sort of defect wasn't checked systematically, but donors' levels deeper than 0.1 eV were 0.4 eV from measured ones on average, and anion vacancies' 0.6 eV; formation energies were 0.5 eV off for Schottky and Frenkel pairs, nearly all in halides, and a like calculation of neutral oxygen vacancies was 0.8 eV off. All those tests but the oxygen vacancies' had VASP's energies for the supercells, and not our DFT code's. The cells weren't relaxed again in our DFT code, which would usually change the energies only slightly."}, "notes": ["Charges from +1 to −1 were calculated, in a supercell of 56 atoms whose images lie 10.5 Å apart. There, at one mean-value k-point, away from Γ, VASP relaxed nine defect structures with PBEsol, and then, with r²SCAN, the best at each charge that the defect held. A relaxation stops, often at its first step in the second functional, once it is predicted to gain under 4 meV more in the first or 8 meV in the second, and that gain is counted. One that runs out of steps may have up to 50 meV left. The size correction (after Kumagai and Oba) uses a static permittivity of 18.3.", "The remaining notes are on the crystal's structure and ground state.", "The gap in r²SCAN is typically 20 to 30% too narrow, by our tests."], "caution": "Some of these results are doubtful; see the notes after them.", "values": {"host_band_gap_eV": 4.84, "stable_charges": [1, 0], "further_charges_may_be_stable": true, "transition_levels": [{"charges": "+1/0", "above_valence_band_eV": null, "below_conduction_band_eV": null}], "formation_energy_with_fermi_level_at_valence_band_top_eV": {"+1": -3.31, "0": null}, "formation_energy_with_fermi_level_in_mid_gap_eV": -0.89, "growth_for_these_energies": {"favours_the_defect": "most", "chemical_potentials_from_elements_at_0_K_eV": {"La": -1.02, "Ba": -0.06}, "in_equilibrium_with": ["the phases into which the crystal would decompose, in its place", "solid BaO from the Materials Project", "solid La₂O₃ from the Materials Project", "solid Ba₂O from our own calculations"]}, "opposite_growth": {"chemical_potentials_from_elements_at_0_K_eV": {"La": -7.56, "Ba": -4.42}, "in_equilibrium_with": ["the phases into which the crystal would decompose, in its place", "O₂ gas at 1000 K and 1 bar", "solid BaO from the Materials Project", "solid La₂O₃ from the Materials Project"], "adds_to_formation_energy_eV": 2.18}, "unpaired_electrons": {"+1": 0, "0": 1}}, "structure": {"origin_choice": 2, "cell": {"a": 10.492}, "sites": [["Ba", "8a", 0.125, 0.125, 0.125], ["La", "16d", 0.5, 0.5, 0.5], ["O", "32e", 0.2679, 0.2679, 0.2679]], "relaxed_in": "r²SCAN", "starting_structure": "a calculated one from the Materials Project"}, "ground_state": {"method": "r²SCAN", "program": "our DFT code", "energy_above_hull_meV_per_atom": 22, "magnetic_order": "none"}, "notes_on_the_results": {"notes": ["Aligned by the mean electrostatic potential, HSE06's valence-band top lies 0.66 eV below r²SCAN's, and its conduction-band bottom 0.15 eV above r²SCAN's, whose gap is 4.02 eV with the supercell's settings. Unless it is said below, a deep level stays put while those edges move, so its depth changes by that edge's shift.", "The formation energies and levels are from single points in our DFT code with r²SCAN, at the same k-point, on the structures that VASP relaxed: the perfect cell's and the defect's at charges of +1, 0 and −1, and also as the trapped electron distorts it. The elements' energies are our DFT code's too, as the chemical potentials are. The structures, the spins, the orbitals that decide which states count and the relaxation that follows a capture are VASP's. So are r²SCAN's own gap and band edges above.", "It isn't known whether the defect can turn negative.", "At a charge of +1, it has 4 O at 2.34 Å, where Ba had 4 O at 2.60 Å. At a charge of 0 the defect has the localised electron. 64% of its orbital is on one La. The La's 4 bonds to O, of 2.34 Å, lengthen by 0.07 Å.", "These energies put the crystal 9 meV per atom above its competing phases of other formulas, which is within the functional's error, so it is taken as level with them, which narrows the chemical potentials' range or fixes them.", "The following capture's numbers are only for information, and aren't settled, since the energy of one of its two charges isn't. At a charge of 0 the defect can capture a hole from the valence-band top, which frees 4.30 eV. The atoms then move, by 1.3 amu^½ Å in mass-weighted distance, and give 0.59 eV to phonons, so the emission peaks at 3.71 eV. Of that relaxation, 0.37 eV is the correction for the cell's size, mostly for the ions' polarisation beyond it. The motion and its forces are only those within the cell. By the forces that set off that motion, the phonons' mean energy is 54 meV, and so the Huang–Rhys factor is 11. That makes the band 0.42 eV wide at half its height in the cold, and 0.48 eV at 300 K. The two states' parabolas cross 5.9 eV up, which is the classical barrier to capture without light. Any error in HSE06's gap passes into these energies.", "Where La has a partly filled d or f shell, its levels are less sure, since r²SCAN misplaces such a shell. Much of the conduction-band bottom lies on La, whose 4f levels r²SCAN misplaces, so the defect's levels are less sure than usual. At a charge of −1 the extra electrons spread widely from each of the search's usual starting structures that settled in PBEsol, whose conduction band lies too low. So three distorted starting structures were relaxed again at a k-point where that band lies 0.69 eV higher. None gave a settled structure with those electrons localised in the gap. A DX centre isn't ruled out.", "At a charge of 0 the electron settles on La, whose empty 4f levels r²SCAN puts too low, so that charge's energy and levels aren't settled.", "These numbers aren't settled, and are only for information. With the Fermi level at the valence-band top, the formation energy came out at 0.99 eV at a charge of 0. A localised carrier's energy is from an orbital of the distorted cell without it, and moves with its band edge from r²SCAN to HSE06. Counted from the valence-band top, the runs put the level (+1/0) at 4.30 eV.", "O₂ is taken as no richer than at 1000 K and 1 bar, and all else is at 0 K. With the Fermi level less than 3.31 eV above the valence-band top its energy is below zero, so it would form until it had pushed the Fermi level back.", "Only the nearest neighbours are listed, so longer bonds may be left out. HSE06 often makes so wide a gap too narrow, by a few tenths of an eV or, in the widest, by over 2 eV, so levels may lie further from one edge or both than is given, and one just inside the true gap may be missed. The edges' error also passes into the formation energies of charged states, and of those with a shallow or localised carrier.", "Since r²SCAN puts La's 4f levels too low, the charge of 0 may not be stable at all.", "The remaining notes are on the crystal's structure and ground state.", "The crystal lies 22 meV per atom above another structure of this formula, one from the Materials Project in space group Pnma."]}, "run_times": {"this_property": ["Our DFT code, r²SCAN single point, 6 runs: from 4 s (14 atoms, 3×3×3 k-mesh) to 58 s (56 atoms, 1 k-point, spin-polarised) on 4 vCPUs (Intel Xeon), summing to 3.0 min.", "Our DFT code, HSE06 single point with band energies (14 atoms, 16 k-points, bands at 1 k-point): 26 s on 16 vCPUs (AMD EPYC).", "Our DFT code, r²SCAN single point with band energies (14 atoms, 4×4×4 k-mesh, bands at 4 k-points): 9 s on 4 vCPUs (AMD EPYC).", "Our DFT code, r²SCAN DFPT Γ-point phonons, permittivity and Born charges with their ground state (14 atoms, 3×3×3 k-mesh, further k-points of its own for the field's response): 16 s on 16 vCPUs (AMD EPYC).", "pydefect, finite-size charge corrections, 15 runs: 2 to 4 s each on 4 vCPUs (AMD EPYC), summing to 37 s.", "Our DFT code, r²SCAN single point with band energies (14 atoms, 4×4×4 k-mesh, bands at 14 k-points): 24 s on 4 vCPUs (Intel Xeon).", "Its runs, timed or not, include those on the perfect crystal, and any on an element, but not those behind its hull of competing phases."]}}